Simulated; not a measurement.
{"formula": "La3MgAlS7", "space_group": "P6_3", "property": "point defect", "of": {"defect": "Al vacancy"}, "method": {"name": "HSE06 supercell at one k-point, with the atoms held where r²SCAN left them after a search in PBEsol, and corrected for its size", "program": "VASP 6.6.1, with our DFT code for the band gap and the permittivities, and pydefect 0.10.1 for the correction"}, "notes": ["Charges from +3 to −3 were calculated, in a supercell of 48 atoms whose images lie 10.3 Å apart. There, at one mean-value k-point, away from Γ, VASP relaxed 41 defect structures with PBEsol, and then, with r²SCAN, the best at each charge that the defect held. A relaxation stops, often at its first step in the second functional, once it is predicted to gain under 4 meV more in the first or 8 meV in the second, and that gain is counted. One that runs out of steps may have up to 50 meV left. The size correction (after Kumagai and Oba) uses a static permittivity of 15.4 to 20.0 by axis.", "At a charge of −1 or above, the vacancy's holes can bond the anions around it in many ways. So further starting structures brought those anions together, or moved one towards the empty site. The most promising new structures, if any, were also relaxed in r²SCAN, and count where it finds them clearly lower. A still lower one isn't ruled out. Much of the conduction-band bottom lies on La, whose 4f levels r²SCAN misplaces, so the defect's levels are less sure than usual.", "The remaining notes are on the crystal's structure and ground state.", "The gap in r²SCAN is typically 20 to 30% too narrow, by our tests."], "caution": "Some of these results are doubtful; see the notes after them.", "structure": {"cell": {"a": 10.251, "c": 6.116}, "sites": [["La", "6c", 0.1396, 0.376, 0], ["Mg", "2a", 0, 0, 0.2909], ["Al", "2b", "1/3", "2/3", 0.4201], ["S", "2b", "1/3", "2/3", 0.7834], ["S", "6c", 0.0886, 0.234, 0.5473], ["S", "6c", 0.1031, 0.5833, 0.2743]], "relaxed_in": "r²SCAN", "starting_structure": "a calculated one from the Materials Project"}, "values": {"host_band_gap_eV": 3.37, "stable_charges": [3, 1, -1, -3], "further_charges_may_be_stable": true, "transition_levels": [{"charges": "+3/+1", "above_valence_band_eV": 0.94, "below_conduction_band_eV": 2.43}, {"charges": "+1/-1", "above_valence_band_eV": 1.37, "below_conduction_band_eV": 2.0}, {"charges": "-1/-3", "above_valence_band_eV": 1.72, "below_conduction_band_eV": 1.65}]}, "ground_state": {"method": "r²SCAN", "program": "our DFT code", "energy_above_hull_meV_per_atom": 0, "magnetic_order": "none"}, "notes_on_the_results": {"notes": ["VASP then ran HSE06 on seven of the defect's structures and on the perfect cell, with the atoms held. Those are the states that were stable in r²SCAN or might become so, and the hybrid hasn't tested any other charge. The valence-band top is the perfect cell's highest level, moved by r²SCAN's step from its k-point to the true top, and the gap of 3.4 eV is HSE06's by our DFT code.", "As the Fermi level rises through the gap, the defect's charge goes from +3 to +1, then −1, then −3. (+3/+1) lies 0.94 eV above the valence-band top and 2.43 eV below the conduction-band bottom. It takes more than one electron at once, but there the charge +2 lies 0.07 eV higher, so near that a negative U isn't shown. (+1/−1) lies 1.37 eV above the valence-band top and 2.00 eV below the conduction-band bottom. It takes more than one electron at once (negative U), and there the charge 0 lies 0.42 eV higher. (−1/−3) lies 1.72 eV above the valence-band top and 1.65 eV below the conduction-band bottom. It takes more than one electron at once (negative U), and there the charge −2 lies 0.40 eV higher.", "Counting from the valence-band top, the study from r²SCAN's energies, in the same gap, has (+3/+2) at 0.92 eV; (+2/+1) at 0.95 eV; (+1/−1) at 1.28 eV; (−1/−3) at 1.61 eV.", "At a charge of −3, its 4 nearest S (at first 2.22 to 2.25 Å away) move about 0.15 Å outwards. At a charge of −1, its 4 nearest S (at first 2.22 to 2.25 Å away) move by up to 0.3 Å outwards and 0.6 Å inwards, and two S have formed a bond of 2.08 Å. At a charge of +1, one S atom nearby moves 2.0 Å, into the empty site, and then has 2 S at 2.08 Å. At a charge of +3, one S atom nearby moves 2.2 Å, into the empty site, and then has 3 S at 2.05 to 2.08 Å.", "At a charge of +3 it has in effect become S on Al's site beside a vacancy of S. No barrier to that change was calculated, so a plain vacancy may persist, with other levels. Only the nearest neighbours are listed, so longer bonds may be left out.", "The study in r²SCAN has these doubts, which the hybrid hasn't tested. With the Fermi level at the conduction-band bottom, Mg on Al's site and a distant vacancy of Mg together cost 1.9 eV less, so there this vacancy may turn into such a pair.", "HSE06 often makes so wide a gap too narrow, by a few tenths of an eV or, in the widest, by over 2 eV, so levels may lie further from one edge or both than is given, and one just inside the true gap may be missed."], "on_the_method": {"known_error": "This sort of defect wasn't checked systematically, but donors' levels deeper than 0.1 eV were 0.3 eV from measured ones on average, and anion vacancies' 0.5 eV."}}, "run_times": {"this_property": ["Our DFT code, r²SCAN single point (24 atoms, 36 k-points): 25 s on 4 vCPUs (Intel Xeon).", "Our DFT code, HSE06 single point with band energies (24 atoms, 36 k-points, bands at 1 k-point): 2.5 min on 32 vCPUs (Intel Xeon).", "Our DFT code, r²SCAN single point with band energies (24 atoms, 45 k-points, bands at 4 k-points): 27 s on 4 vCPUs (Intel Xeon).", "Our DFT code, r²SCAN DFPT Γ-point phonons, permittivity and Born charges with their ground state (24 atoms, 36 k-points, further k-points of its own for the field's response): 2.2 min on 16 vCPUs (AMD EPYC).", "pydefect, finite-size charge corrections, 49 runs: 2 to 4 s each on 4 vCPUs, summing to 1.8 min.", "Its runs, timed or not, include those on the perfect crystal, and the semilocal search for the defect's structures."]}}